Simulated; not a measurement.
{"material": "amorphous SiO₂/largely crystalline HfO₂ with an oxide layer of 75% La and 25% Zr", "family": "dipole layers between amorphous silica and largely crystalline hafnia", "design": {"dopant": "La", "codopant": "Zr", "share": 25}, "added_cations_1e14_per_cm2": {"La": 5.44, "Zr": 1.81}, "method": "Learned potentials made this structure. NEP89 quenched the two films, and PET-MAD relaxed them, and then, with every mass set to 25 u, melted the middle of the stack at 5000 K, held it at 3200 K for 4.5 ps, cooled it to 1400 K in 9 ps and then to 100 K, and relaxed it. r²SCAN at 500 eV (PAW, Γ point, dipole correction) then relaxed it for up to 12 steps, towards 0.12 eV/Å. Atoms tagged 0 stayed where the potentials put them, and those tagged 2 moved as one body. The undoped stacks' and crystalline oxides' values were calculated beforehand in the DFT code, with the same PAW files. A threshold shift is the vacuum step of a blank, which is the same stack with a layer of HfO₂, less this stack's.", "check_against_measurements": "This method missed its check: for six elements, differences between mean shifts were 0.32 V off, where 0.25 was allowed and predicting no change gives 0.44. That supports a large change's direction, and not its size. The other quantities are unchecked. No measured shift was compared for Zr.", "limits": "There is no silicon channel, gate metal or fixed charge, and the layer was put at the interface by hand. The potentials have no explicit long-range electrostatics. PET-MAD's energies favour large dipoles more than r²SCAN's do, so it probably exaggerates differences between layers. The slab's free faces can set its gap. The melt's height is fixed by an assumed volume for each oxide, which the added thickness mostly repeats.", "note": "This is one small glass. Its step scatters from glass to glass by 0.6 to 1.2 V, depending on the layer, so only the mean of many is a prediction. A state's shares are as the DFT code divides it among the atoms, and another division would give other shares.", "zero_of_the_shifts": "The blank only adds HfO₂ to HfO₂, which should shift nothing, yet its vacuum step lies 0.26 ± 0.05 V from that of the stack with no layer, for an unknown cause. So the zero of these shifts is unsure by about that much, and those from the blank were mostly more negative than the measured ones.", "threshold_shift_of_all_cells_V": {"mean": -0.582, "standard_error": 0.071, "cells": 128, "mean_from_the_stack_with_no_layer": -0.317}, "r2SCAN": {"vacuum_step_hafnia_less_silica_eV": 0.947, "slab_gap_eV": 3.881, "highest_filled_state_shares": {"Si": 0.0, "O": 0.95, "Hf": 0.04, "Zr": 0.0, "La": 0.0}, "lowest_empty_state_shares": {"Si": 0.04, "O": 0.44, "Hf": 0.05, "Zr": 0.04, "La": 0.42}, "threshold_shift_V": -1.343, "largest_force_left_eV_per_angstrom": 0.212, "dopants": {"La": {"effective_coordination_number": 6.15, "oxygen_bond_angstrom": 2.47, "share_of_its_oxygens_on_Si": 0.46, "share_of_its_oxygens_on_Hf": 0.46}, "Zr": {"effective_coordination_number": 4.99, "oxygen_bond_angstrom": 2.077, "share_of_its_oxygens_on_Si": 0.08, "share_of_its_oxygens_on_Hf": 0.67}}, "Si_O_Si_bridges": 43, "oxygens_on_one_Si": 10, "O_O_bonds": 0}, "structure_from_the_learned_potentials": {"cell_angstrom": [10.5, 10.5, 30.0], "elements": "Si O O Si Si Si Si O O Si Si O Si O O O O O O Si O O Si O O O O Si O Si O Si O O O O O O Si O O O Si O Si O Si Si O Si O Si Si O O Si O O O O O O O Si O Si O O O O O O O O O O Hf O O O O O O Hf Hf O Hf Hf Hf Hf O Hf O O Hf Hf Hf O O O O O O Hf Hf O O O O O O O Hf O O Hf O O O O O Hf O Hf O O O O O O O Hf O Hf O Hf Hf O O O Hf O Hf Hf O O O O O O Zr La La O O O O O La La O La Zr O La", "tags": "111001111100101010001101100110101000101010111000011100101001101101110101111211211211111112111211211121221121112122111221211122121221121121112211111111111111111111111", "positions_angstrom": [[0.661, 9.966, 14.956], [4.335, 4.576, 10.495], [2.852, 8.897, 11.524], [3.596, 3.694, 6.416], [5.059, 10.08, 8.236], [7.477, 4.593, 11.961], [10.353, 4.482, 12.753], [8.489, 0.547, 11.645], [0.748, 1.064, 14.841], [1.574, 9.76, 12.147], [6.963, 6.134, 8.003], [6.933, 4.547, 8.294], [9.245, 9.861, 10.905], [4.485, 0.013, 5.025], [6.39, 3.738, 12.741], [4.47, 0.942, 7.54], [2.464, 3.613, 12.11], [0.477, 1.61, 7.683], [4.698, 9.013, 7.088], [1.615, 8.083, 6.875], [3.599, 5.882, 12.831], [10.295, 5.866, 9.136], [4.222, 6.594, 6.369], [10.474, 4.194, 11.164], [7.87, 3.745, 10.604], [10.227, 4.294, 7.025], [6.672, 10.283, 8.402], [4.418, 9.15, 11.125], [4.033, 1.706, 12.85], [5.058, 1.201, 6.022], [8.728, 4.693, 13.024], [3.952, 9.093, 5.624], [9.798, 10.341, 9.44], [4.401, 7.62, 5.088], [2.312, 8.982, 5.665], [0.42, 6.954, 6.802], [0.55, 5.799, 13.298], [8.428, 6.353, 7.301], [4.303, 3.29, 9.492], [5.656, 6.439, 7.111], [0.117, 9.288, 11.613], [4.059, 3.789, 7.963], [2.888, 2.057, 11.791], [3.408, 2.138, 10.221], [7.227, 3.267, 9.193], [4.502, 2.638, 5.572], [7.608, 0.792, 7.503], [0.862, 3.185, 7.5], [8.03, 2.126, 8.375], [6.951, 7.49, 10.761], [5.552, 1.855, 16.744], [0.801, 4.9, 9.969], [9.959, 5.845, 7.541], [2.048, 3.235, 6.4], [8.119, 8.592, 10.981], [10.395, 0.1, 7.936], [6.941, 7.137, 9.218], [1.39, 3.783, 8.926], [3.802, 5.15, 5.767], [4.421, 9.837, 9.671], [1.78, 0.855, 11.818], [8.996, 0.065, 7.074], [0.274, 3.248, 13.695], [3.164, 5.023, 11.569], [0.916, 9.347, 7.675], [10.377, 2.41, 15.052], [5.797, 2.591, 9.601], [5.35, 7.785, 11.074], [6.688, 1.162, 6.187], [2.031, 5.721, 10.612], [2.917, 7.122, 7.283], [7.218, 6.17, 11.662], [7.346, 6.614, 18.771], [1.577, 3.469, 20.228], [9.254, 7.607, 21.119], [6.935, 0.349, 24.975], [8.059, 4.607, 18.26], [3.541, 10.302, 15.398], [8.865, 6.126, 23.335], [0.35, 6.445, 15.902], [4.709, 7.645, 19.014], [10.129, 4.085, 22.593], [4.169, 2.661, 20.663], [8.207, 1.182, 19.185], [1.314, 3.371, 18.156], [8.168, 5.35, 16.404], [2.987, 1.206, 19.513], [5.755, 6.147, 20.199], [0.311, 2.456, 21.552], [5.462, 5.926, 23.844], [2.041, 7.854, 18.078], [5.801, 2.229, 21.914], [10.053, 4.633, 18.423], [3.775, 9.517, 23.803], [5.262, 9.458, 19.787], [0.061, 6.046, 21.976], [7.801, 7.704, 22.628], [3.698, 7.953, 21.437], [1.588, 9.384, 13.725], [6.263, 1.577, 19.81], [6.847, 4.927, 24.818], [9.648, 9.444, 14.737], [0.567, 7.626, 23.098], [5.695, 9.968, 23.784], [2.63, 7.22, 19.916], [6.669, 8.26, 20.829], [7.609, 2.792, 22.885], [6.426, 6.129, 22.076], [4.096, 0.095, 20.976], [3.851, 5.482, 20.235], [2.187, 2.589, 22.719], [4.022, 3.48, 15.096], [2.939, 0.66, 22.547], [6.26, 7.996, 23.955], [3.37, 2.743, 18.2], [8.285, 8.382, 19.422], [6.542, 4.326, 19.811], [6.58, 0.381, 22.167], [4.821, 4.212, 22.821], [5.855, 4.722, 17.362], [3.708, 6.657, 24.346], [3.112, 4.114, 21.724], [0.862, 6.266, 20.037], [0.513, 6.379, 17.834], [8.743, 9.383, 23.246], [10.087, 0.917, 22.69], [2.08, 5.106, 17.572], [9.099, 2.513, 24.924], [9.806, 8.029, 18.198], [2.035, 5.752, 22.312], [4.655, 1.403, 23.371], [0.473, 9.767, 18.422], [9.281, 0.282, 17.658], [8.377, 1.041, 23.805], [3.11, 7.264, 15.423], [10.457, 9.468, 21.905], [8.501, 4.168, 24.02], [9.351, 2.39, 20.184], [1.587, 0.901, 20.944], [9.355, 10.063, 20.105], [2.658, 7.784, 23.102], [1.653, 9.716, 22.851], [5.405, 2.995, 18.384], [3.333, 8.836, 16.706], [1.218, 8.922, 20.212], [7.859, 8.092, 16.132], [3.814, 10.144, 18.44], [8.799, 2.181, 15.189], [6.966, 9.77, 18.685], [5.274, 8.442, 16.266], [6.432, 6.843, 16.661], [6.404, 1.357, 12.043], [6.736, 3.738, 15.183], [6.285, 1.255, 14.334], [6.154, 6.184, 14.794], [7.702, 2.706, 17.872], [1.21, 9.517, 16.432], [0.648, 3.217, 16.232], [2.272, 5.073, 15.01], [9.241, 7.034, 14.574], [5.166, 9.866, 12.335], [4.659, 7.709, 13.863], [4.375, 1.543, 14.986], [1.286, 1.17, 18.386], [7.744, 10.482, 15.918]]}, "structure_after_r2SCAN": {"cell_angstrom": [10.5, 10.5, 30.0], "elements": "Si O O Si Si Si Si O O Si Si O Si O O O O O O Si O O Si O O O O Si O Si O Si O O O O O O Si O O O Si O Si O Si Si O Si O Si Si O O Si O O O O O O O Si O Si O O O O O O O O O O Hf O O O O O O Hf Hf O Hf Hf Hf Hf O Hf O O Hf Hf Hf O O O O O O Hf Hf O O O O O O O Hf O O Hf O O O O O Hf O Hf O O O O O O O Hf O Hf O Hf Hf O O O Hf O Hf Hf O O O O O O Zr La La O O O O O La La O La Zr O La", "tags": "111001111100101010001101100110101000101010111000011100101001101101110101111211211211111112111211211121221121112122111221211122121221121121112211111111111111111111111", "positions_angstrom": [[0.739, 9.996, 15.048], [4.401, 4.619, 10.443], [2.902, 8.983, 11.567], [3.596, 3.694, 6.416], [5.059, 10.08, 8.236], [7.52, 4.647, 11.98], [10.405, 4.539, 12.777], [8.541, 0.585, 11.632], [0.754, 1.085, 14.869], [1.634, 9.83, 12.213], [6.963, 6.134, 8.003], [6.933, 4.547, 8.294], [9.309, 9.898, 10.92], [4.485, 0.013, 5.025], [6.424, 3.843, 12.79], [4.47, 0.942, 7.54], [2.556, 3.704, 12.125], [0.477, 1.61, 7.683], [4.698, 9.013, 7.088], [1.615, 8.083, 6.875], [3.745, 5.979, 12.741], [10.318, 5.873, 9.129], [4.222, 6.594, 6.369], [10.532, 4.253, 11.186], [7.88, 3.783, 10.61], [10.227, 4.294, 7.025], [6.672, 10.283, 8.402], [4.46, 9.201, 11.151], [4.131, 1.817, 12.913], [5.058, 1.201, 6.022], [8.777, 4.701, 13.031], [3.952, 9.093, 5.624], [9.824, 10.351, 9.437], [4.401, 7.62, 5.088], [2.312, 8.982, 5.665], [0.42, 6.954, 6.802], [0.543, 5.884, 13.329], [8.428, 6.353, 7.301], [4.332, 3.298, 9.494], [5.656, 6.439, 7.111], [0.191, 9.369, 11.624], [4.059, 3.789, 7.963], [2.968, 2.128, 11.862], [3.444, 2.176, 10.267], [7.241, 3.277, 9.203], [4.502, 2.638, 5.572], [7.608, 0.792, 7.503], [0.862, 3.185, 7.5], [8.03, 2.126, 8.375], [7.012, 7.534, 10.746], [5.939, 2.097, 16.726], [0.843, 4.926, 9.968], [9.959, 5.845, 7.541], [2.048, 3.235, 6.4], [8.193, 8.617, 10.954], [10.395, 0.1, 7.936], [6.965, 7.138, 9.214], [1.39, 3.783, 8.926], [3.802, 5.15, 5.767], [4.424, 9.841, 9.668], [1.857, 0.932, 11.921], [8.996, 0.065, 7.074], [0.38, 3.297, 13.68], [3.251, 5.089, 11.525], [0.916, 9.347, 7.675], [10.535, 2.506, 15.084], [5.818, 2.588, 9.594], [5.421, 7.849, 11.062], [6.688, 1.162, 6.187], [2.09, 5.755, 10.57], [2.917, 7.122, 7.283], [7.266, 6.231, 11.681], [7.907, 6.61, 18.95], [2.031, 3.737, 20.131], [9.75, 7.835, 21.004], [7.443, 0.619, 24.874], [8.571, 4.711, 18.359], [3.648, 10.687, 15.544], [9.372, 6.395, 23.234], [0.689, 6.62, 15.908], [5.447, 7.746, 18.819], [10.637, 4.355, 22.492], [4.621, 2.89, 20.541], [8.615, 1.372, 19.228], [1.748, 3.503, 18.078], [8.541, 5.454, 16.514], [3.441, 1.301, 19.39], [6.25, 6.275, 20.205], [0.803, 2.73, 21.467], [5.97, 6.195, 23.743], [2.702, 7.808, 17.94], [6.306, 2.537, 21.82], [10.544, 4.807, 18.412], [4.283, 9.787, 23.702], [5.713, 9.587, 19.819], [0.535, 6.324, 21.893], [8.309, 7.973, 22.528], [4.309, 8.193, 21.298], [1.614, 9.429, 13.78], [6.69, 1.802, 19.809], [7.355, 5.197, 24.717], [9.713, 9.43, 14.954], [1.075, 7.896, 22.998], [6.203, 10.238, 23.683], [3.117, 7.439, 19.83], [7.193, 8.477, 20.736], [8.116, 3.062, 22.784], [6.982, 6.364, 22.025], [4.57, 0.323, 20.892], [4.316, 5.695, 20.118], [2.694, 2.858, 22.618], [4.307, 3.752, 15.101], [3.447, 0.93, 22.446], [6.768, 8.266, 23.854], [3.792, 2.852, 18.121], [8.669, 8.531, 19.126], [6.97, 4.402, 19.937], [7.088, 0.651, 22.066], [5.328, 4.482, 22.72], [6.185, 4.977, 17.512], [4.216, 6.927, 24.246], [3.587, 4.365, 21.62], [1.392, 6.488, 19.961], [1.028, 6.526, 17.823], [9.251, 9.653, 23.145], [10.595, 1.187, 22.589], [2.502, 5.174, 17.373], [9.607, 2.782, 24.823], [10.415, 8.18, 18.253], [2.543, 6.021, 22.211], [5.163, 1.673, 23.27], [0.803, 10.036, 18.411], [9.61, 0.483, 17.634], [8.885, 1.311, 23.704], [3.484, 7.466, 15.263], [10.944, 9.709, 21.818], [9.009, 4.438, 23.919], [9.81, 2.65, 20.098], [2.068, 1.162, 20.849], [9.799, 10.244, 20.019], [3.166, 8.054, 23.001], [2.161, 9.985, 22.75], [5.802, 3.21, 18.474], [3.687, 9.036, 16.568], [1.771, 9.173, 20.085], [8.159, 8.271, 16.978], [4.236, 10.157, 18.412], [8.946, 2.363, 15.264], [7.341, 10.091, 18.697], [5.651, 8.704, 16.103], [6.638, 7.034, 16.926], [6.482, 1.44, 12.104], [7.052, 3.909, 15.288], [6.449, 1.296, 14.351], [6.743, 6.497, 14.925], [8.037, 2.872, 17.897], [1.46, 9.578, 16.457], [0.904, 3.304, 16.197], [2.471, 5.243, 14.907], [9.386, 7.051, 14.816], [5.261, 9.924, 12.321], [5.096, 7.656, 13.79], [4.604, 1.81, 15.056], [1.729, 1.346, 18.287], [7.802, 10.678, 16.116]]}, "run_times": ["melt and quench of 2 cells with the learned potential PET-MAD, 64 runs (165 atoms): 2,070 to 5,464 s each on 4 vCPUs (AMD EPYC, Intel Xeon).", "r²SCAN relaxation, 128 runs (165 atoms): 116 to 907 s each on 16 vCPUs (AMD EPYC, Intel Xeon).", "HSE06 single point, 4 runs (165 atoms): 551 to 879 s each on 16 vCPUs (AMD EPYC, Intel Xeon)."]}